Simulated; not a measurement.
{"formula": "BaSrCu2S2F2", "space_group": "P4mm", "property": "dielectric response", "method": {"name": "r²SCAN perturbation theory, at 0 K", "program": "dft", "known_error": "In our tests against measurements, in r²SCAN, electronic permittivities over 5, in transition metals' compounds, were typically 16% too high (12 crystals), and static ones under 20 in those compounds were 13% off (10, mostly measured at room temperature)."}, "notes": ["Our six compounds of Cu had electronic permittivities 15 to 38% too high.", "The indices and the reflectance, at normal incidence, hold well below the gap and above the vibrations, and the polarisability is by Clausius and Mossotti's relation. A single permittivity is a mean over directions, and the single index and the reflectance follow from the mean electronic permittivity. The principal indices are listed lowest first, and the birefringence is their spread.", "Tensors have x along a and y in the plane of a and b, and a Born tensor is that of the atom at its site's listed position, with a row for each direction of the field. An element's sites are numbered in the structure's order.", "The listed frequencies are harmonic, at Γ and transverse, with each degenerate set given once. Stability away from Γ wasn't calculated.", "The static permittivity is for a cell that keeps its shape, so it leaves out any part from a piezoelectric strain.", "The remaining notes are on the crystal's structure and ground state.", "r²SCAN puts Cu's and Ag's filled d levels too high, so such a compound's gap is typically 0.6 to 1.1 eV too narrow, and can close."], "caution": "Some of these results are doubtful; see the notes after them.", "values": {"static_permittivity": 13.0, "electronic_permittivity": 5.01, "ionic_permittivity": 8.0, "refractive_index": 2.24, "principal_refractive_indices": [2.002, 2.347, 2.347], "birefringence": 0.345, "reflectance_below_the_gap": 0.146, "electronic_polarisability_Å3_per_formula_unit": 19.5, "static_permittivity_tensor": [[13.7, 0, 0], [0, 13.7, 0], [0, 0, 11.6]], "electronic_permittivity_tensor": [[5.51, 0, 0], [0, 5.51, 0], [0, 0, 4.01]], "born_charges_e": [{"site": "Ba", "mean": 2.9, "tensor": [[2.66, 0, 0], [0, 2.66, 0], [0, 0, 3.39]]}, {"site": "Sr", "mean": 2.84, "tensor": [[2.62, 0, 0], [0, 2.62, 0], [0, 0, 3.26]]}, {"site": "Cu", "mean": 0.76, "tensor": [[1.07, 0, 0], [0, 0.98, 0], [0, 0, 0.25]]}, {"site": "S1", "mean": -1.96, "tensor": [[-2.3, 0, 0], [0, -2.3, 0], [0, 0, -1.3]]}, {"site": "S2", "mean": -2.04, "tensor": [[-2.38, 0, 0], [0, -2.38, 0], [0, 0, -1.34]]}, {"site": "F", "mean": -1.63, "tensor": [[-1.39, 0, 0], [0, -1.26, 0], [0, 0, -2.26]]}], "infrared_active_frequencies_cm-1": [58, 68, 96, 109, 152, 159, 168, 224, 228, 274, 304, 310], "permittivity_that_each_adds": [0.03, 0.02, 0.05, 0.35, 4.17, 1.55, 0.08, 1.05, 0.16, 0.0, 0.0, 0.55], "other_optical_frequencies_cm-1": [94, 226], "highest_polar_longitudinal_frequency_cm-1": 387}, "structure": {"cell": {"a": 4.012, "c": 8.879}, "sites": [["Ba", "1a", 0, 0, 0], ["Sr", "1b", 0.5, 0.5, 0.3485], ["Cu", "2c", 0.5, 0, 0.6664], ["S", "1a", 0, 0, 0.5169], ["S", "1b", 0.5, 0.5, 0.8195], ["F", "2c", 0.5, 0, 0.1887]], "relaxed_in": "r²SCAN", "starting_structure": "a calculated one from the Open Quantum Materials Database"}, "ground_state": {"method": "r²SCAN", "program": "dft", "energy_above_hull_meV_per_atom": 8, "magnetic_order": "none"}, "notes_on_the_results": {"notes": ["The k-mesh may be coarse for the vibrations. It wasn't refined further, since a small error in their forces would change the static permittivity by under 4%.", "Of the 8.00 that the ions add to the mean permittivity, 4.17 comes from the vibration at 152 cm⁻¹ (kinetic energy 85% S), 1.55 from that at 159 cm⁻¹ (68% S and 16% Cu) and 1.05 from that at 224 cm⁻¹ (76% F and 11% Sr). The lowest vibration that adds 0.1 or more is at 109 cm⁻¹ (55% Cu, 26% Ba and 12% Sr), and adds 0.35. The polar vibrations' mean frequency, weighted by what each adds and taken over inverse squares, is 161 cm⁻¹. That leaves out those under 109 cm⁻¹, which together add only 0.09.", "The lowest optical vibration's kinetic energy is 85% Cu and 13% S, and the highest one's 81% F and 10% S."]}, "run_times": {"this_property": ["r²SCAN DFPT Γ-point phonons, permittivity and Born charges with their ground state (8 atoms, 100 k-points, further k-points of its own for the field's response): 37 s on 16 vCPUs (Intel Xeon)."]}}